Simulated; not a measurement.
{"material": "Cr(110) on TiN(001) (rock salt structure)", "family": "metal films on conducting carbides and nitrides", "design": {"metal": "Cr(110)", "substrate": "TiN(001)"}, "interface": "Cr(110) on TiN(001) (rock salt structure)", "metal_structure": "bcc", "model": "A clean film on a clean face, at 0 K. It is strained to a common cell with at least six of its atoms to a layer, and never to a smaller one or a multiple of that, even where the two lattices match, so it usually meets the face at many different sites. The work of adhesion is the work to part them, or twice the metal's surface energy if that is less. The contact angle follows from it by the Young–Dupré equation.", "method": "r²SCAN+rVV10 with PAW at 450 eV, in our DFT code. The learned potential PET-MAD searched for the face's reconstruction and the film's placing, and DFT relaxed the lowest that it found, with the ceramic's lower half held and the film's outer layers rigid. There is no dipole correction. Each material's crystal and surface energy, and an insulator's band edges, were calculated once beforehand, and aren't among this design's timed runs.", "check_against_measurements": {"summary": "The work of adhesion was compared with published wetting, mostly read at second hand (Samsonov 1980, Xiao 1996, Nicholas 1998, Frage 2002, and others). Nearly all is of liquid drops, whose works were divided by 0.78, the median ratio of the liquids' measured tensions to the calculated surface energies. Only six pairs on these crystals were scored, too few for a verdict. Changes between Ag, Cu, Co and Ni on TiN were 0.89 J/m² off, against 1.68 for predicting none. The one change of substrate was 2.7 J/m² off, against a single doubtful angle for Co on ZrN, so the least change is supported only for a change of metal. On TiN and TiC, Ag, Cu, Co and Sn came out 0.5 to 1.2 J/m² too high. Pairs that reacted in the laboratory or were disputed were left out, though some are allowed here, such as Co on TiC. The angle was not scored, and the height is unchecked. Those six are all on the rock salt structure. Two that were found later, Cu on Mo₂C and Ag on Ti₂SnC, were missed by 0.1 and 0.2 J/m². The second was calculated to wet fully, so its value is just twice silver's surface energy. The other structures are unchecked, as are films of Sb, Bi and compounds.", "properties": {"work of adhesion": {"bar": "missed, with an error in a change of 1.30 J/m² where at most 0.45 was allowed, on 4 independent changes where 8 were needed", "least_change_taken_as_resolved": "1.5 J/m²"}}}, "warnings": ["This method makes chromium far too magnetic, with 2.4 to 2.8 μB inside test films and a lattice constant of 2.945 Å in our DFT code, and 2.7 μB and 2.950 Å for the crystal in VASP, against a measured 0.62 μB and 2.884 Å (as quoted by Harris-Lee et al. 2021, arXiv:2103.02532). Held nonmagnetic, in cells of other strains, its surface energy was a quarter higher, and its work to part about 0.1 J/m² higher on three oxides and 1.0 higher on one nitride. So its values needn't be real chromium's.", "The pair was screened for reactions by a potential with no spin, which can miss this metal's."], "work_of_adhesion_J_per_m2": 2.43, "work_to_part_J_per_m2": 2.43, "work_to_part_before_sides_relax_J_per_m2": 3.4, "work_to_part_by_PET_MAD_J_per_m2": 2.49, "given_back_as_sides_relax_J_per_m2": {"film": 0.74, "ceramic": 0.23}, "contact_angle_degrees": 103, "metal_surface_energy_J_per_m2": 3.13, "ceramic_surface_energy_mean_of_both_faces_J_per_m2": 1.86, "first_layer_above_highest_ceramic_atom_angstrom": 2.22, "first_layer_to_nearest_ceramic_atom": {"Cr–Ti": {"least_angstrom": 2.65, "mean_angstrom": 2.71, "film_atoms": 16, "film_atoms_near_the_least": 16, "near_means_within_angstrom": 0.35}, "Cr–N": {"least_angstrom": 2.01, "mean_angstrom": 2.47, "film_atoms": 16, "film_atoms_near_the_least": 10, "near_means_within_angstrom": 0.35}}, "in_the_top_angstrom_of_a_cell_of_the_bare_face": "1 N and 1 Ti", "area_angstrom2": 98.2, "film_principal_strains": [0.0673, -0.0626], "angle_as_laid_between_film_shortest_in_plane_bond_and_face_shortest_repeat_degrees": 33.7, "k_mesh": [3, 3, 1], "structure_relaxed_by_PET_MAD": {"cell_angstrom": [[2.988, 8.963, 0.0], [-8.963, 5.975, 0.0], [0.0, 0.0, 25.578]], "elements": ["Ti", "Ti", "Ti", "Ti", "Ti", "Ti", "Ti", "Ti", "Ti", "Ti", "Ti", "N", "N", "N", "N", "N", "N", "N", "N", "N", "N", "N", "Ti", "Ti", "Ti", "Ti", "Ti", "Ti", "Ti", "Ti", "Ti", "Ti", "Ti", "N", "N", "N", "N", "N", "N", "N", "N", "N", "N", "N", "Ti", "Ti", "Ti", "Ti", "Ti", "Ti", "Ti", "Ti", "Ti", "Ti", "Ti", "N", "N", "N", "N", "N", "N", "N", "N", "N", "N", "N", "Ti", "Ti", "Ti", "Ti", "Ti", "Ti", "Ti", "Ti", "Ti", "Ti", "Ti", "N", "N", "N", "N", "N", "N", "N", "N", "N", "N", "N", "Cr", "Cr", "Cr", "Cr", "Cr", "Cr", "Cr", "Cr", "Cr", "Cr", "Cr", "Cr", "Cr", "Cr", "Cr", "Cr", "Cr", "Cr", "Cr", "Cr", "Cr", "Cr", "Cr", "Cr", "Cr", "Cr", "Cr", "Cr", "Cr", "Cr", "Cr", "Cr", "Cr", "Cr", "Cr", "Cr", "Cr", "Cr", "Cr", "Cr", "Cr", "Cr", "Cr", "Cr", "Cr", "Cr", "Cr", "Cr", "Cr", "Cr", "Cr", "Cr", "Cr", "Cr", "Cr", "Cr", "Cr", "Cr", "Cr", "Cr", "Cr", "Cr", "Cr", "Cr"], "positions_angstrom": [[-4.482, 7.469, 5.66], [-4.482, 10.456, 5.66], [-4.482, 13.444, 5.66], [-1.494, 4.481, 5.66], [-1.494, 7.469, 5.66], [-1.494, 10.456, 5.66], [-4.482, 4.481, 5.66], [-7.469, 7.469, 5.66], [1.494, 4.481, 5.66], [1.494, 7.469, 5.66], [-1.494, 1.493, 5.66], [-5.976, 8.963, 5.5], [-5.976, 11.95, 5.5], [2.987, 8.963, 5.5], [-2.988, 5.975, 5.5], [-2.988, 8.963, 5.5], [-2.988, 11.95, 5.5], [-5.976, 5.975, 5.5], [-0.0, 2.987, 5.5], [-0.0, 5.975, 5.5], [-0.0, 8.963, 5.5], [-2.988, 2.987, 5.5], [-5.975, 5.975, 7.657], [-5.975, 8.963, 7.657], [-5.975, 11.95, 7.657], [-2.988, 2.988, 7.657], [-2.988, 5.975, 7.657], [-2.988, 8.963, 7.657], [-2.988, 11.95, 7.657], [0.0, 0.0, 7.657], [-0.0, 2.988, 7.657], [-0.0, 5.975, 7.657], [0.0, 8.963, 7.657], [-4.482, 7.469, 7.657], [-4.482, 10.457, 7.657], [-4.482, 13.444, 7.657], [-1.494, 4.481, 7.657], [-1.494, 7.469, 7.657], [-1.494, 10.457, 7.657], [-4.482, 4.481, 7.657], [-7.469, 7.469, 7.657], [1.494, 4.481, 7.657], [1.494, 7.469, 7.657], [-1.494, 1.494, 7.657], [-4.481, 7.47, 9.749], [-4.494, 10.46, 9.771], [-4.484, 13.46, 9.756], [-1.514, 4.472, 9.767], [-1.518, 7.442, 9.764], [-1.491, 10.443, 9.757], [-4.468, 4.479, 9.771], [-7.446, 7.498, 9.763], [1.513, 4.49, 9.766], [1.495, 7.469, 9.756], [-1.496, 1.495, 9.757], [-5.959, 8.972, 9.843], [-5.968, 11.959, 9.816], [0.011, 0.011, 9.778], [-2.999, 5.965, 9.844], [-2.996, 8.953, 9.799], [-2.985, 11.95, 9.778], [-5.963, 5.984, 9.799], [0.007, 2.994, 9.775], [-0.004, 5.968, 9.775], [-0.007, 8.951, 9.78], [-2.991, 2.978, 9.818], [-5.984, 5.958, 11.894], [-5.95, 8.965, 12.085], [-5.959, 11.982, 12.008], [-3.001, 2.964, 12.016], [-3.005, 5.98, 12.079], [-2.974, 8.981, 11.896], [-2.985, 11.955, 11.853], [3.03, 8.998, 11.875], [0.036, 2.99, 11.859], [-0.033, 5.971, 11.858], [-0.036, 8.929, 11.879], [-4.478, 7.468, 12.149], [-4.453, 10.508, 11.902], [-4.475, 13.49, 11.871], [-1.481, 4.434, 11.887], [-1.495, 7.423, 11.877], [-1.494, 10.412, 11.873], [-4.501, 4.432, 11.905], [-7.46, 7.517, 11.876], [1.489, 4.528, 11.886], [1.49, 7.487, 11.809], [-1.483, 1.476, 11.812], [-5.384, 6.788, 14.171], [-5.842, 9.56, 14.468], [-10.048, 10.109, 13.91], [-6.077, 12.401, 14.489], [-10.164, 13.131, 13.974], [-7.249, 16.189, 13.724], [-1.546, 10.09, 13.904], [-1.889, 13.015, 13.965], [-3.123, 5.364, 14.456], [-3.581, 8.14, 14.169], [-7.759, 7.786, 13.973], [-4.1, 10.868, 13.946], [-7.864, 10.797, 13.906], [-4.419, 13.805, 13.902], [-7.674, 13.682, 13.72], [-8.86, 17.467, 14.493], [-3.338, 6.821, 16.122], [-3.668, 9.69, 16.047], [-7.935, 9.606, 16.029], [-4.038, 12.624, 16.042], [-8.217, 12.673, 16.029], [-4.508, 15.592, 16.006], [-8.578, 15.608, 16.027], [-8.979, 18.821, 16.206], [-2.31, 14.194, 16.044], [-5.624, 8.097, 16.128], [-6.725, 17.191, 16.03], [-5.96, 11.049, 16.208], [-9.993, 11.295, 16.028], [-6.36, 14.249, 16.027], [-10.436, 14.274, 16.011], [-1.942, 11.264, 16.039], [-5.419, 6.713, 17.995], [-5.792, 9.7, 17.995], [-9.9, 9.7, 17.995], [-6.166, 12.688, 17.995], [-10.274, 12.688, 17.995], [-6.539, 15.676, 17.995], [-1.684, 9.7, 17.995], [-2.058, 12.688, 17.995], [-3.178, 5.219, 17.996], [-3.552, 8.206, 17.996], [-7.66, 8.206, 17.996], [-3.925, 11.194, 17.996], [-8.033, 11.194, 17.996], [-4.299, 14.182, 17.996], [-8.407, 14.182, 17.996], [-8.78, 17.169, 17.996], [-3.365, 6.713, 20.078], [-3.738, 9.7, 20.078], [-7.846, 9.7, 20.078], [-4.112, 12.688, 20.078], [-8.22, 12.688, 20.078], [-4.485, 15.676, 20.078], [-8.593, 15.676, 20.078], [-8.967, 18.663, 20.078], [-2.245, 14.182, 20.078], [-5.606, 8.206, 20.078], [-6.726, 17.169, 20.078], [-5.979, 11.194, 20.078], [-10.087, 11.194, 20.078], [-6.353, 14.182, 20.078], [-10.461, 14.182, 20.078], [-1.871, 11.194, 20.078]]}, "structure_relaxed_by_DFT": {"cell_angstrom": [[2.988, 8.963, 0.0], [-8.963, 5.975, 0.0], [0.0, 0.0, 25.578]], "elements": ["Ti", "Ti", "Ti", "Ti", "Ti", "Ti", "Ti", "Ti", "Ti", "Ti", "Ti", "N", "N", "N", "N", "N", "N", "N", "N", "N", "N", "N", "Ti", "Ti", "Ti", "Ti", "Ti", "Ti", "Ti", "Ti", "Ti", "Ti", "Ti", "N", "N", "N", "N", "N", "N", "N", "N", "N", "N", "N", "Ti", "Ti", "Ti", "Ti", "Ti", "Ti", "Ti", "Ti", "Ti", "Ti", "Ti", "N", "N", "N", "N", "N", "N", "N", "N", "N", "N", "N", "Ti", "Ti", "Ti", "Ti", "Ti", "Ti", "Ti", "Ti", "Ti", "Ti", "Ti", "N", "N", "N", "N", "N", "N", "N", "N", "N", "N", "N", "Cr", "Cr", "Cr", "Cr", "Cr", "Cr", "Cr", "Cr", "Cr", "Cr", "Cr", "Cr", "Cr", "Cr", "Cr", "Cr", "Cr", "Cr", "Cr", "Cr", "Cr", "Cr", "Cr", "Cr", "Cr", "Cr", "Cr", "Cr", "Cr", "Cr", "Cr", "Cr", "Cr", "Cr", "Cr", "Cr", "Cr", "Cr", "Cr", "Cr", "Cr", "Cr", "Cr", "Cr", "Cr", "Cr", "Cr", "Cr", "Cr", "Cr", "Cr", "Cr", "Cr", "Cr", "Cr", "Cr", "Cr", "Cr", "Cr", "Cr", "Cr", "Cr", "Cr", "Cr"], "positions_angstrom": [[-4.482, 7.469, 5.66], [-4.482, 10.456, 5.66], [-4.482, 13.444, 5.66], [-1.494, 4.481, 5.66], [-1.494, 7.469, 5.66], [-1.494, 10.456, 5.66], [-4.482, 4.481, 5.66], [-7.469, 7.469, 5.66], [1.494, 4.481, 5.66], [1.494, 7.469, 5.66], [-1.494, 1.493, 5.66], [-5.976, 8.963, 5.5], [-5.976, 11.95, 5.5], [2.987, 8.963, 5.5], [-2.988, 5.975, 5.5], [-2.988, 8.963, 5.5], [-2.988, 11.95, 5.5], [-5.976, 5.975, 5.5], [-0.0, 2.987, 5.5], [-0.0, 5.975, 5.5], [-0.0, 8.963, 5.5], [-2.988, 2.987, 5.5], [-5.975, 5.975, 7.657], [-5.975, 8.963, 7.657], [-5.975, 11.95, 7.657], [-2.988, 2.988, 7.657], [-2.988, 5.975, 7.657], [-2.988, 8.963, 7.657], [-2.988, 11.95, 7.657], [0.0, 0.0, 7.657], [0.0, 2.988, 7.657], [0.0, 5.975, 7.657], [0.0, 8.963, 7.657], [-4.482, 7.469, 7.657], [-4.482, 10.457, 7.657], [-4.482, 13.444, 7.657], [-1.494, 4.481, 7.657], [-1.494, 7.469, 7.657], [-1.494, 10.457, 7.657], [-4.482, 4.481, 7.657], [-7.469, 7.469, 7.657], [1.494, 4.481, 7.657], [1.494, 7.469, 7.657], [-1.494, 1.494, 7.657], [-4.481, 7.47, 9.746], [-4.491, 10.468, 9.747], [-4.482, 13.453, 9.754], [-1.511, 4.469, 9.78], [-1.51, 7.446, 9.77], [-1.493, 10.449, 9.753], [-4.472, 4.472, 9.747], [-7.452, 7.493, 9.77], [1.511, 4.495, 9.78], [1.496, 7.466, 9.755], [-1.495, 1.498, 9.755], [-5.965, 8.975, 9.821], [-5.968, 11.958, 9.818], [0.007, 0.007, 9.782], [-2.998, 5.964, 9.821], [-2.991, 8.96, 9.793], [-2.987, 11.951, 9.78], [-5.971, 5.978, 9.794], [0.005, 2.993, 9.772], [-0.005, 5.97, 9.772], [-0.007, 8.956, 9.782], [-2.994, 2.98, 9.818], [-5.959, 6.003, 11.841], [-5.922, 8.978, 11.944], [-5.954, 11.976, 11.944], [-3.009, 2.962, 11.944], [-3.041, 5.961, 11.946], [-3.002, 8.937, 11.838], [-2.987, 11.951, 11.816], [3.005, 8.948, 11.816], [0.017, 2.981, 11.795], [-0.017, 5.982, 11.795], [-0.017, 8.978, 11.816], [-4.48, 7.472, 11.884], [-4.457, 10.511, 11.926], [-4.472, 13.5, 11.906], [-1.488, 4.441, 11.899], [-1.503, 7.425, 11.897], [-1.503, 10.402, 11.906], [-4.506, 4.428, 11.925], [-7.458, 7.514, 11.897], [1.487, 4.522, 11.899], [1.47, 7.49, 11.852], [-1.47, 1.473, 11.853], [-5.382, 6.666, 14.396], [-5.806, 9.47, 14.558], [-10.157, 10.192, 13.904], [-6.078, 12.32, 14.567], [-10.288, 13.115, 13.951], [-7.156, 16.182, 13.832], [-1.62, 10.032, 13.996], [-2.008, 12.879, 14.146], [-3.164, 5.461, 14.557], [-3.592, 8.259, 14.384], [-7.639, 7.794, 13.949], [-3.974, 11.013, 14.141], [-7.774, 10.72, 13.905], [-4.361, 13.864, 13.993], [-7.781, 13.693, 13.831], [-8.864, 17.551, 14.566], [-3.343, 6.791, 16.451], [-3.696, 9.702, 16.39], [-7.91, 9.664, 16.332], [-4.069, 12.639, 16.362], [-8.23, 12.695, 16.297], [-4.528, 15.623, 16.309], [-8.594, 15.705, 16.28], [-8.974, 18.786, 16.467], [-2.285, 14.193, 16.394], [-5.626, 8.142, 16.452], [-6.714, 17.178, 16.298], [-5.97, 11.085, 16.467], [-10.022, 11.246, 16.331], [-6.35, 14.166, 16.281], [-10.418, 14.249, 16.307], [-1.912, 11.256, 16.362], [-5.418, 6.72, 18.47], [-5.792, 9.708, 18.47], [-9.9, 9.708, 18.47], [-6.165, 12.695, 18.47], [-10.273, 12.695, 18.47], [-6.538, 15.683, 18.47], [-1.684, 9.708, 18.47], [-2.057, 12.695, 18.47], [-3.177, 5.226, 18.47], [-3.551, 8.214, 18.47], [-7.659, 8.214, 18.47], [-3.924, 11.201, 18.47], [-8.032, 11.201, 18.47], [-4.298, 14.189, 18.47], [-8.406, 14.189, 18.47], [-8.779, 17.177, 18.47], [-3.364, 6.72, 20.552], [-3.738, 9.708, 20.552], [-7.846, 9.708, 20.552], [-4.111, 12.695, 20.552], [-8.219, 12.695, 20.552], [-4.484, 15.683, 20.552], [-8.592, 15.683, 20.552], [-8.966, 18.67, 20.552], [-2.244, 14.189, 20.552], [-5.605, 8.214, 20.552], [-6.725, 17.177, 20.552], [-5.978, 11.201, 20.552], [-10.086, 11.201, 20.552], [-6.352, 14.189, 20.552], [-10.46, 14.189, 20.552], [-1.87, 11.201, 20.552]]}, "run_times": ["search of a film's placings with PET-MAD (152 atoms): 114 s on 16 vCPUs (AMD EPYC).", "r²SCAN+rVV10 relaxation of a slab in our DFT code (152 atoms): 1,182 s on 60 vCPUs (AMD EPYC).", "r²SCAN+rVV10 relaxation of a slab in our DFT code, 5 runs (64 to 88 atoms): 68 to 904 s each on 16 vCPUs (AMD EPYC, Intel Xeon)."]}